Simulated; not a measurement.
{"formula": "Ti4C3Bi", "space_group": "R-3m", "property": "magnetic moments under pressure", "method": {"name": "r²SCAN, from cells of slightly less and more volume with the shape and atoms relaxed, at 0 K", "program": "dft", "known_error": "In our tests of r²SCAN on three strongly magnetic metals, the net moment's fall with pressure was within 12% of the measured one in two of them, but three times too small in YFe₂, and in 29 crystals whose d ln m/d ln V was 1 or more, another meta-GGA found no magnetic order in half, and typically differed by a factor of two in the rest."}, "notes": ["The values leave out spin–orbit coupling."], "caution": "Some of these results are doubtful; see the notes after them.", "structure": {"cell": {"a": 3.171, "c": 36.133}, "sites": [["Ti", "6c", 0, 0, 0.0969], ["Ti", "6c", 0, 0, 0.3656], ["C", "3a", 0, 0, 0], ["C", "6c", 0, 0, 0.2632], ["Bi", "3b", 0, 0, 0.5]], "relaxed_in": "r²SCAN", "starting_structure": "a calculated one, made by putting other elements into a structure from the Materials Project or the Crystallography Open Database and relaxing it with the learned potential PET-OMat"}, "values": {"log_moment_slope_with_log_volume": 4.43, "hydrostatic_bulk_modulus_GPa": 152}, "ground_state": {"method": "r²SCAN", "program": "dft", "energy_above_hull_meV_per_atom": 67, "magnetic_order": "antiferromagnetic", "kind_of_order_is_decided_in_this_method": false}, "notes_on_the_results": {"notes": ["With 2% less and more volume (steps of 0.02 in ln V), and the shape and atoms relaxed, in the same magnetic order, the pressure changes by +3.17 and −2.92 GPa, which is a bulk modulus of 152 GPa. Each 1% of volume changes a by 0.24% and c by 0.52%.", "The integral of the spin density's size, which is 0.14 μB per atom, changes by −10.89% when squeezed and by +6.83% when stretched, so d ln m/d ln V is 4.43.", "In this method a strain lowers the structure's energy, so it is mechanically unstable, and these results are for it with its symmetry kept.", "The remaining notes are on the crystal's structure and ground state.", "The magnetic order is undecided, since the lowest states are too close to rank with confidence. DFT often gives a metal weak moments that the real one lacks, so this one's may not be real."]}, "run_times": {"this_property": ["r²SCAN relaxation in a fixed cell, 7 runs (16 atoms, 512 k-points, spin-polarised): from 16 s (1 step) to 33 s (4 steps) on 16 vCPUs (AMD EPYC), summing to 2.9 min."]}}